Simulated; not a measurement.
{"property": "formation energy of a set of charged defects, by several methods", "host": "NaH", "host_structure": "rock-salt", "defect": "Schottky pair", "definition": "The energy to make a vacancy of Na and one of H, whose ions go to extend the crystal, with the defects far apart and fully charged.", "in_every_method": "The structures are r²SCAN's, in fixed supercells on the host's r²SCAN lattice, and the other methods' values are at those. A method shares the doubts of those that it builds on. There is no zero-point, thermal or spin–orbit term, and the two functionals have no added dispersion term. The supercells have no spin polarisation.", "check_against_measurements": "The measured energies were of five alkali halides and three fluorite-type fluorides, and are themselves unsure by 0.1 to 0.3 eV. None was of doubly charged defects, for which the error from the cell's size is likely to be several times as large.", "methods": [{"method": "r²SCAN", "program": "dft", "how": "Plane-wave PAW DFT at 520 eV, in 216 sites. The structures were relaxed with Γ alone, and the value is from single points with one mean-value k-point. It includes 0.33 eV for the periodic images, as point charges in r²SCAN's static permittivity of 8.6.", "known_error": "It missed 8 measured pair energies of halides by 0.20 eV on average (at worst 0.31 too low).", "formation_energy_eV": 1.97}, {"method": "HSE06", "program": "dft", "how": "r²SCAN's value, plus the change from r²SCAN to HSE06 in self-consistent single points, in 64 sites at 520 eV with one mean-value k-point.", "known_error": "It missed 8 measured pair energies of halides by 0.32 eV on average (at worst 0.52 too low).", "formation_energy_eV": 1.85}, {"method": "RPA+ on r²SCAN's orbitals", "program": "dft", "how": "r²SCAN's value, plus the change from r²SCAN to exact exchange with random-phase correlation and a local short-range correction, evaluated once on r²SCAN's orbitals. That is for the whole cell of 64 sites at 500 eV, without the cores' correlation, at the one k-point (½, ½, 0).", "known_error": "It missed 8 measured pair energies of halides by 0.12 eV on average (at worst 0.31 too high).", "formation_energy_eV": 1.98, "each_run_with_its_scf": ["2.4 minutes on 32 vCPUs, with 10 GiB", "2.4 minutes on 32 vCPUs, with 10 GiB", "2.5 minutes on 32 vCPUs, with 10 GiB"]}, {"method": "RPA+ on HSE06's orbitals", "program": "dft", "how": "HSE06's value, plus the change from HSE06 to exact exchange with random-phase correlation and a local short-range correction, evaluated once on HSE06's orbitals. That is for the whole cell of 64 sites at 500 eV, without the cores' correlation, at the one k-point (½, ½, 0).", "known_error": "It missed 8 measured pair energies of halides by 0.12 eV on average (at worst 0.31 too high).", "formation_energy_eV": 1.96, "each_run_with_its_scf": ["3.2 minutes on 32 vCPUs, with 10 GiB", "2.8 minutes on 32 vCPUs, with 10 GiB", "3.2 minutes on 32 vCPUs, with 10 GiB"]}, {"method": "CCSD(T) embedded in RPA+", "program": "dft", "how": "The value in RPA+ on HSE06's orbitals, plus the change when coupled cluster with singles, doubles and perturbative triples replaces it for 20 electrons on and around 1 Na and 6 H, and in turn for 50 electrons on and around 1 H and 6 Na in the perfect crystal, and for the same region with its defect, in the same cell and at the same k-point. It keeps about 8 to 11 virtual natural orbitals for each occupied one, with estimates from MP2 for the rest. The RPA+ that it replaces is calculated again in the same build. The rest of the crystal stays in RPA+. The change for the ions that go to extend the crystal is from its whole cubic cell at (½, ½, ½).", "known_error": "In this build it hasn't been checked against measurements.", "doubts": ["Some of these results are doubtful; see the notes after them."], "formation_energy_eV": 2.04, "each_run_with_its_scf_and_rpa": ["26.9 minutes on 16 vCPUs", "19.8 minutes on 16 vCPUs", "55.4 minutes on 60 vCPUs", "55.9 minutes on 60 vCPUs", "0.5 minutes on 6 vCPUs", "32.5 minutes on 6 vCPUs"], "notes_on_the_results": {"doubts": ["The program warned of coarse_exchange_mesh and cutoff_below_recommended, as given below."]}}], "warnings_in_those_runs": {"cutoff_below_recommended": "The cutoff of 500 eV is below the recommended 528 eV.", "correlation_precision": "With these settings, the correlated method runs partly below double precision, or samples (T).", "coarse_exchange_mesh": "The k-mesh's supercell is only 4.8 Å wide, which is too small for nonlocal exchange."}, "structures": {"about": "r²SCAN's places in the smaller cell, in Å, of the atoms near the change, in the perfect crystal and then with each defect. A star marks CCSD(T)'s region.", "unit_cell_ang": [[4.794, 0.0, 0.0], [0.0, 4.794, 0.0], [0.0, 0.0, 4.794]], "supercell_ang": [[9.587, 0.0, 0.0], [0.0, 9.587, 0.0], [0.0, 0.0, 9.587]], "atoms": [["Na* 0.00 0.00 0.00 → absent", "H* 2.40 0.00 0.00 → 2.57 0.00 0.00", "H* 0.00 0.00 2.40 → 0.00 0.00 2.57", "H* 0.00 2.40 0.00 → 0.00 2.57 0.00", "H* 0.00 0.00 -2.40 → 0.00 0.00 -2.57", "H* 0.00 -2.40 0.00 → 0.00 -2.57 0.00", "H* -2.40 0.00 0.00 → -2.57 0.00 0.00"], ["H* 0.00 0.00 0.00 → absent", "Na* -2.40 0.00 0.00 → -2.60 0.00 0.00", "Na* 0.00 0.00 2.40 → 0.00 0.00 2.59", "Na* 0.00 2.40 0.00 → 0.00 2.60 0.00", "Na* 0.00 0.00 -2.40 → 0.00 0.00 -2.60", "Na* 0.00 -2.40 0.00 → 0.00 -2.60 0.00", "Na* 2.40 0.00 0.00 → 2.60 0.00 0.00"]]}, "run_times": ["r²SCAN relaxation of the crystal, in the DFT code (8 atoms): 11 s on 16 vCPUs (AMD EPYC).", "r²SCAN relaxation, in the DFT code, 4 runs (63 to 215 atoms): 9 to 25 s each on 16 vCPUs (AMD EPYC).", "r²SCAN single point, in the DFT code, 6 runs (63 to 216 atoms): 8 to 26 s each on 16 vCPUs (AMD EPYC).", "HSE06 single point, in the DFT code, 3 runs (63 to 64 atoms): 21 to 23 s each on 16 vCPUs (AMD EPYC).", "RPA+ single point on r²SCAN's orbitals, in the DFT code, 3 runs (63 to 64 atoms): 146 to 153 s each on 32 vCPUs (AMD EPYC).", "RPA+ single point on HSE06's orbitals, in the DFT code, 3 runs (63 to 64 atoms): 166 to 197 s each on 32 vCPUs (AMD EPYC).", "CCSD(T) within RPA+ single point on HSE06's orbitals, in the DFT code, 2 runs (63 to 64 atoms): 1,188 to 1,616 s each on 16 vCPUs (Intel Xeon).", "CCSD(T) within RPA+ single point on HSE06's orbitals, in the DFT code, 2 runs (63 to 64 atoms): 3,323 to 3,353 s each on 60 vCPUs (Intel Xeon).", "RPA+ single point on HSE06's orbitals, in the DFT code (8 atoms): 28 s on 6 vCPUs (Intel Xeon).", "CCSD(T) within RPA+ single point on HSE06's orbitals, in the DFT code (8 atoms): 1,947 s on 6 vCPUs (Intel Xeon)."]}